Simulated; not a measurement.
{"formula": "Cs2ReIBr5", "space_group": "I4mm", "property": "band gap", "method": {"name": "HSE06, without phonons or spin–orbit coupling", "program": "dft", "known_error": "In our one test on a magnet of a 4d or 5d metal HSE06's gap was about 2 eV wider than the measured one, and in 44 magnetic insulators of 3d metals it missed by 0.7 eV on average."}, "notes": ["Whether the gap is direct is judged in the zone of the magnetic cell, which is twice as large as the crystal's primitive cell and folds its bands.", "Excitations within a partly filled d shell can absorb light far below this gap.", "Spin–orbit coupling, which is left out, may change this gap.", "The remaining notes are on the crystal's structure and ground state.", "The magnetic orders were compared without spin–orbit coupling, which is strong on Re, and can change which is lowest.", "r²SCAN+rVV10 can choose the wrong magnetic order, or give one to a crystal that really has none."], "values": {"band_gap_eV": 2.74, "gap_type": "direct", "least_direct_gap_eV": 2.74, "band_gap_with_spin_orbit_eV": null}, "structure": {"cell": {"a": 7.687, "c": 10.653}, "sites": [["Cs", "4b", 0, 0.5, 0], ["Re", "2a", 0, 0, 0.2499], ["I", "2a", 0, 0, -0.0052], ["Br", "2a", 0, 0, 0.4881], ["Br", "8c", 0.2323, 0.2323, 0.2496]], "relaxed_in": "r²SCAN+rVV10", "starting_structure": "a calculated one from the Alexandria database"}, "ground_state": {"method": "r²SCAN+rVV10", "program": "dft", "energy_above_hull_meV_per_atom": 7, "band_gap_eV": 1.82, "band_gap_with_spin_orbit_eV": 1.54, "magnetic_order": "antiferromagnetic"}, "notes_on_the_results": {"notes": ["HSE06 with spin–orbit coupling isn't set up here for magnets. The change that the coupling makes in r²SCAN+rVV10 would leave a gap of 2.46 eV, but what it does to this partly filled shell there needn't hold in HSE06."]}, "run_times": {"this_property": ["HSE06 single point with band energies (18 atoms, 18 k-points, bands at 6 k-points, spin-polarised): 41 s on 16 vCPUs (AMD EPYC)."]}}